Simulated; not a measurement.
{"formula": "Tl6SI4", "space_group": "P4/mnc", "property": "electronic permittivity and Born charges", "method": {"name": "HSE06 perturbation theory, with the ions held, on the structure from r²SCAN+rVV10", "program": "dft", "known_error": "In our tests of HSE06 on 19 crystals without moments, the electronic permittivity was typically 2% from the measured one, and at worst 35% too low."}, "notes": ["Those differ slightly, which adds to the error of any difference between the runs, and can by itself fail a check.", "The indices and the reflectance, at normal incidence, hold well below the gap and above the vibrations, and the polarisability is by Clausius and Mossotti's relation. A single permittivity is a mean over directions, and the single index and the reflectance follow from the mean electronic permittivity. The principal indices are listed lowest first, and the birefringence is their spread.", "Tensors have x along a and y in the plane of a and b, and a Born tensor is that of the atom at its site's listed position, with a row for each direction of the field. An element's sites are numbered in the structure's order.", "The structure's stability wasn't tested in HSE06.", "The values leave out spin–orbit coupling.", "The remaining notes are on the crystal's structure and ground state.", "Without spin–orbit coupling, the gap in r²SCAN+rVV10 of a halide of Tl or Pb is typically about 10% too narrow.", "With spin–orbit coupling a gap in r²SCAN+rVV10 is usually too narrow, so it needn't be nearer the real one than the gap without."], "caution": "Some of these results are doubtful; see the notes after them.", "structure": {"cell": {"a": 9.123, "c": 9.635}, "sites": [["Tl", "4e", 0, 0, 0.2999], ["Tl", "8h", 0.1086, 0.3106, 0], ["S", "2a", 0, 0, 0], ["I", "8g", 0.1623, 0.6623, 0.25]], "relaxed_in": "r²SCAN+rVV10", "starting_structure": "a measured one from the Crystallography Open Database"}, "values": {"electronic_permittivity": 6.49, "refractive_index": 2.55, "principal_refractive_indices": [2.523, 2.523, 2.594], "birefringence": 0.071, "reflectance_below_the_gap": 0.19, "electronic_polarisability_Å3_per_formula_unit": 61.9, "electronic_permittivity_tensor": [[6.36, 0, 0], [0, 6.36, 0], [0, 0, 6.73]], "born_charges_e": [{"site": "Tl1", "mean": 1.95, "tensor": [[1.94, -0.1, 0], [0.1, 1.94, 0], [0, 0, 1.98]]}, {"site": "Tl2", "mean": 2.0, "tensor": [[1.85, -0.04, 0], [0.05, 2.08, 0], [0, 0, 2.08]]}, {"site": "S", "mean": -3.55, "tensor": [[-3.28, 0.17, 0], [-0.17, -3.28, 0], [0, 0, -4.09]]}, {"site": "I", "mean": -2.09, "tensor": [[-2.12, 0.36, -0.38], [0.36, -2.12, 0.38], [-0.42, 0.42, -2.04]]}]}, "ground_state": {"method": "r²SCAN+rVV10", "program": "dft", "energy_above_hull_meV_per_atom": 0, "magnetic_order": "none"}, "notes_on_the_results": {"notes": ["The field's k-mesh was a little too coarse. So HSE06's response is corrected by two thirds of the change that r²SCAN shows from that mesh to a converged one, since HSE06's electronic permittivity changed by about that share in our tests. Uncorrected, the mean electronic permittivity is 6.45.", "The remaining notes are on the crystal's structure and ground state.", "The ground state's band edges weren't searched for again with spin–orbit coupling, so its gap with that may be too wide."]}, "run_times": {"this_property": ["HSE06 single point (22 atoms, 8 k-points): 27 s on 16 vCPUs (AMD EPYC).", "HSE06 DFPT permittivity and Born charges with their ground state, 2 runs (22 atoms): 23 min (8 k-points) and 4.3 h (3×3×3 k-mesh) on 32 vCPUs (Intel Xeon).", "r²SCAN DFPT permittivity and Born charges with their ground state, 2 runs (22 atoms): 2.3 min (8 k-points) and 3.6 min (3×3×3 k-mesh) on 16 vCPUs (AMD EPYC).", "r²SCAN DFPT permittivity and Born charges with their ground state (22 atoms, 3×3×3 k-mesh, 4×4×4 k-mesh for the density and further k-points of its own for the field's response): 6.7 min on 16 vCPUs (Intel Xeon).", "Together these used 154 vCPU-hours."]}}